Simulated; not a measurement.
{"formula": "CaCu7O12", "space_group": "Im-3", "property": "altermagnetism and spin splitting", "method": {"name": "r²SCAN", "program": "dft", "known_error": "Its classing of a given order agreed with a second analysis for all 137 antiferromagnets in our tests, so it is as sure as the calculated order and structure."}, "notes": ["These values belong to the calculated collinear order, which may well not be the real one, and another order would have others.", "The remaining notes are on the crystal's structure and ground state.", "Without a U, r²SCAN can turn an insulating oxide or halide with moments into a metal.", "r²SCAN can give a metal moments that are too large, or that the real one lacks, and can choose the wrong order."], "values": {"is_altermagnet": false, "largest_spin_moment_within_a_sphere_μB": 0.56, "best_other_order_less_best_altermagnet_meV_per_magnetic_atom": -25}, "structure": {"cell": {"a": 7.213}, "sites": [["Ca", "2a", 0, 0, 0], ["Cu", "6b", 0, 0.5, 0.5], ["Cu", "8c", 0.25, 0.25, 0.25], ["O", "24g", 0, 0.1729, 0.3118]], "relaxed_in": "r²SCAN", "starting_structure": "a calculated one from the Alexandria database"}, "ground_state": {"method": "r²SCAN", "program": "dft", "energy_above_hull_meV_per_atom": 59, "magnetic_order": "antiferromagnetic"}, "notes_on_the_results": {"notes": ["In the calculated order, spins are opposed in all of the Cu2–Cu2 pairs at 3.61 Å and in none at 5.10 Å. An element's sites are numbered as they come in the structure. The real crystal's pattern can be another.", "It isn't an altermagnet, since a translation takes one spin's atoms to the other's, which makes the two spins' bands the same at every k-point. Of the orders that were searched, the best altermagnet lies 25 meV per magnetic atom higher. That compares the best order of each sort on the structure and k-points of the search's rougher runs, and so leaves out what each gains by relaxing."]}}